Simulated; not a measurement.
{"material": "Mo₂B on ZnSe(001)", "family": "metallic compounds on III–V and II–VI semiconductors", "design": {"semiconductor": "ZnSe", "face": "(001)", "contact": "Mo2B"}, "name": "Mo₂B on ZnSe(001)", "semiconductor": "ZnSe", "semiconductor_face": "(001)", "contact": "Mo2B", "contact_structure": "relaxed from COD 1511240", "contact_space_group": "I4/mcm", "spin": "none, so any magnetic order is left out", "terminating_element": null, "segregated_element": null, "method": "Periodic cells of alternating semiconductor and contact, each with two interfaces and its own orientation of the contact, which takes the strain. The learned potential PET-MAD chose each cell's endings and arrangement. Our DFT code then relaxed all but the semiconductor's middle in r²SCAN (PAW, 480 eV). A barrier joins r²SCAN's Fermi level to the bulk's HSE06 band edges through the electrostatic potential in that middle, with spin–orbit coupling in the valence edge. It and the interface energy are means of the cell's two interfaces. The interface energy is against the bulk semiconductor and the strained contact, whose strain energy is the learned potential's, at the chemical potentials given, which are in the middle of any range that is left free, and against the pure element for any added atoms. That with no reservoir has each cell at the potentials that favour it least, of those that the two crystals allow. A relaxation has settled once its forces are under 0.12 eV/Å and the next step promises under 0.03 eV, or once they are under 0.35 eV/Å and two steps have gained under 0.03 eV.", "check_against_measurements": {"summary": "This method failed its comparison with measurements on such contacts. Against 47 published barriers of cleanly laid contacts on III–V crystals, nearly all pure metals and two on an antimony-covered face, it was 0.30 eV off (root mean square), and 0.19 eV too low on average. The difference between two contacts on one crystal was 0.22 eV off, which is worse than the 0.17 eV of predicting none, though the difference between two semiconductors under one metal did beat that. These compounds, the ordered alloys and interface energies are unchecked. So these values are this method's, and aren't known to be a real contact's.", "properties": {}}, "notes": ["with one cell, the barrier is that of the arrangement found, and another search could give a different one", "every interface is clean and at 0 K; the search lets the outer 3 to 4 Å of each crystal mix, which for a reactive metal can take up most or all of the contact, as that may be only 11 Å thick", "the search is short and can miss the lowest arrangement, and the barriers have no image lowering or band bending", "the k-mesh is shifted to leave out the zone's centre, so states at a band's very edge aren't sampled; a negative barrier means that the Fermi level lies in the band, and its size is rough", "VASP supplied the band edges' small steps from the k-mesh to the true extrema, and the spin–orbit shift", "the comparison with measurements above has no II–VI crystal; in a separate one, electron barriers on ZnS, ZnTe and CdTe were nearly 0.4 eV too low"], "caution": "Some of these results are doubtful; see the notes after them.", "electron_barrier_eV": 1.76, "hole_barrier_eV": 0.53, "hse06_band_gap_eV": 2.29, "interface_energy_J_per_m2": 1.09, "interface_energy_with_no_reservoir_J_per_m2": 2.08, "values_are": "means over the cells", "cells_without_a_result": 0, "barrier_standard_error_eV": 0.41, "barrier_standard_error_is": "from the difference between a cell's two interfaces", "chemical_potentials_against_the_elements_eV": {"Zn": -0.85, "Se": -0.85, "Mo": -0.25, "B": -0.49}, "cells": [{"contact_face": "(001)", "contact_strains_percent": [2.3, 2.3], "area_angstrom2": 64.2, "formula": "B20Mo48Se36Zn29", "electron_barrier_eV": 1.76, "hole_barrier_eV": 0.53, "interface_energy_J_per_m2": 1.09, "rough_electron_barriers_at_the_semiconductors_upper_and_lower_faces_from_the_field_in_its_middle_eV": [1.35, 2.17], "k_mesh": [4, 4, 1], "largest_force_eV_per_angstrom": 0.083, "relaxation_settled": true, "thickest_mixed_layer_angstrom": 0.0, "contact_atoms": 68, "contact_atoms_over_3.6_angstrom_from_the_semiconductors": 44, "structure_from_the_learned_potential": {"lattice_angstrom": [[8.015, 0.0, 0.0], [0.0, 8.015, 0.0], [-3.898, -0.047, 37.59]], "species": ["Mo", "Mo", "Mo", "Mo", "Mo", "Mo", "Mo", "Mo", "B", "B", "B", "B", "Mo", "Mo", "Mo", "Mo", "Mo", "Mo", "Mo", "Mo", "Se", "Se", "Se", "Se", "Zn", "Zn", "Se", "Se", "Se", "Se", "Zn", "Zn", "Zn", "Zn", "Se", "Se", "Se", "Se", "Zn", "Zn", "Zn", "Zn", "Se", "Se", "Se", "Se", "Zn", "Zn", "Zn", "Zn", "Se", "Se", "Se", "Se", "Zn", "Zn", "Zn", "Zn", "Se", "Se", "Se", "Se", "Zn", "Zn", "Zn", "Zn", "Se", "Se", "Se", "Se", "Zn", "Zn", "Zn", "Zn", "Se", "Se", "Se", "Se", "Zn", "Zn", "Zn", "Se", "Se", "Se", "Se", "Mo", "Mo", "Mo", "Mo", "Mo", "Mo", "Mo", "Mo", "B", "B", "B", "B", "Mo", "Mo", "Mo", "Mo", "Mo", "Mo", "Mo", "Mo", "B", "B", "B", "B", "Mo", "Mo", "Mo", "Mo", "Mo", "Mo", "Mo", "Mo", "B", "B", "B", "B", "Mo", "Mo", "Mo", "Mo", "Mo", "Mo", "Mo", "Mo", "B", "B", "B", "B"], "cartesian_positions_angstrom": [[6.032, 2.719, -15.287], [2.025, 6.726, -15.287], [0.678, 4.057, -15.284], [3.369, 4.062, -15.283], [4.685, 0.05, -15.284], [7.377, 0.055, -15.284], [6.028, 5.411, -15.274], [2.021, 1.404, -15.274], [0.02, 6.064, -14.27], [4.027, 2.057, -14.27], [0.02, 2.058, -14.258], [4.028, 6.065, -14.258], [6.032, 1.501, -13.011], [2.024, 5.508, -13.011], [3.483, 0.047, -12.992], [7.49, 4.055, -12.992], [0.562, 0.048, -12.989], [4.569, 4.055, -12.989], [6.03, 6.608, -12.976], [2.022, 2.601, -12.976], [4.067, 2.034, -11.329], [0.06, 6.042, -11.329], [3.976, 6.046, -11.327], [7.983, 2.039, -11.327], [6.008, 2.012, -9.105], [2.001, 6.019, -9.105], [6.013, 7.809, -8.531], [2.006, 3.803, -8.53], [6.011, 4.224, -8.523], [2.004, 0.215, -8.522], [4.01, 8.015, -7.108], [0.002, 4.008, -7.108], [8.014, -0.0, -7.106], [4.007, 4.007, -7.106], [4.001, 6.011, -5.65], [4.013, 2.003, -5.649], [0.005, 6.01, -5.649], [-0.006, 2.004, -5.649], [6.011, 2.004, -4.25], [6.011, 6.011, -4.25], [2.004, 2.004, -4.25], [2.004, 6.011, -4.25], [6.011, 4.007, -2.834], [6.011, 8.014, -2.834], [2.004, 4.007, -2.834], [2.004, 8.014, -2.834], [0.0, 8.014, -1.417], [0.0, 4.007, -1.417], [4.007, 8.014, -1.417], [4.007, 4.007, -1.417], [0.0, 2.004, 0.0], [0.0, 6.011, 0.0], [4.007, 2.004, 0.0], [4.007, 6.011, 0.0], [2.004, 6.011, 1.417], [2.004, 2.004, 1.417], [6.011, 6.011, 1.417], [6.011, 2.004, 1.417], [2.004, 8.014, 2.834], [2.004, 4.007, 2.834], [6.011, 8.014, 2.834], [6.011, 4.007, 2.834], [4.007, 4.007, 4.25], [4.007, 8.014, 4.25], [0.0, 4.007, 4.25], [0.0, 0.0, 4.25], [4.011, 6.023, 5.668], [4.012, 1.99, 5.668], [0.0, 6.009, 5.67], [-0.001, 2.005, 5.669], [6.017, 5.904, 7.073], [6.018, 2.112, 7.076], [2.01, 2.006, 7.112], [2.011, 6.008, 7.116], [2.259, 4.005, 8.497], [1.714, 0.001, 8.51], [5.972, -0.001, 8.508], [5.844, 4.008, 8.58], [0.065, 4.002, 9.187], [3.8, 0.008, 9.51], [6.845, 8.013, 10.736], [0.196, 5.834, 11.243], [0.189, 2.18, 11.244], [4.082, 6.049, 11.275], [4.089, 1.969, 11.276], [6.128, 1.497, 12.936], [6.131, 6.515, 12.937], [0.708, 0.007, 12.948], [4.677, 4.015, 12.956], [3.559, 0.006, 12.976], [2.14, 5.471, 12.976], [2.14, 2.542, 12.978], [7.556, 4.013, 12.988], [0.126, 2.006, 14.214], [0.129, 6.013, 14.219], [4.144, 2.005, 14.227], [4.141, 6.016, 14.22], [7.498, 0.005, 15.224], [4.795, 0.002, 15.247], [3.485, 4.012, 15.248], [0.788, 4.009, 15.256], [2.133, 6.671, 15.257], [2.13, 1.351, 15.259], [6.141, 2.667, 15.262], [6.138, 5.354, 15.263], [4.136, 2.006, 16.372], [0.128, 6.016, 16.372], [4.137, 6.015, 16.386], [0.13, 2.005, 16.386], [0.766, 0.001, 17.604], [4.776, 4.009, 17.611], [2.133, 5.372, 17.613], [6.14, 1.366, 17.606], [3.495, 0.006, 17.608], [7.502, 4.013, 17.61], [2.137, 2.652, 17.615], [6.144, 6.658, 17.608], [4.138, 6.016, 18.768], [0.13, 2.008, 18.766], [4.139, 2.008, 18.783], [0.131, 6.016, 18.782], [0.77, 4.01, 19.948], [4.777, 0.003, 19.947], [2.132, 1.366, 19.946], [6.14, 5.374, 19.945], [3.495, 4.015, 19.95], [7.504, 0.008, 19.948], [2.136, 6.655, 19.95], [6.144, 2.647, 19.949], [4.137, 2.008, 21.176], [0.13, 6.015, 21.176], [4.136, 6.015, 21.194], [0.129, 2.008, 21.195]]}, "structure_relaxed_in_r2scan": {"lattice_angstrom": [[8.015, 0.0, 0.0], [0.0, 8.015, 0.0], [-3.89, -0.044, 37.564]], "species": ["Mo", "Mo", "Mo", "Mo", "Mo", "Mo", "Mo", "Mo", "B", "B", "B", "B", "Mo", "Mo", "Mo", "Mo", "Mo", "Mo", "Mo", "Mo", "Se", "Se", "Se", "Se", "Zn", "Zn", "Se", "Se", "Se", "Se", "Zn", "Zn", "Zn", "Zn", "Se", "Se", "Se", "Se", "Zn", "Zn", "Zn", "Zn", "Se", "Se", "Se", "Se", "Zn", "Zn", "Zn", "Zn", "Se", "Se", "Se", "Se", "Zn", "Zn", "Zn", "Zn", "Se", "Se", "Se", "Se", "Zn", "Zn", "Zn", "Zn", "Se", "Se", "Se", "Se", "Zn", "Zn", "Zn", "Zn", "Se", "Se", "Se", "Se", "Zn", "Zn", "Zn", "Se", "Se", "Se", "Se", "Mo", "Mo", "Mo", "Mo", "Mo", "Mo", "Mo", "Mo", "B", "B", "B", "B", "Mo", "Mo", "Mo", "Mo", "Mo", "Mo", "Mo", "Mo", "B", "B", "B", "B", "Mo", "Mo", "Mo", "Mo", "Mo", "Mo", "Mo", "Mo", "B", "B", "B", "B", "Mo", "Mo", "Mo", "Mo", "Mo", "Mo", "Mo", "Mo", "B", "B", "B", "B"], "cartesian_positions_angstrom": [[6.059, 2.694, -15.266], [2.05, 6.704, -15.264], [0.66, 4.016, -15.265], [3.37, 4.088, -15.263], [4.665, 0.009, -15.262], [7.38, 0.08, -15.26], [5.986, 5.415, -15.258], [1.981, 1.404, -15.256], [0.009, 6.056, -14.314], [4.018, 2.051, -14.314], [0.014, 2.051, -14.177], [4.022, 6.057, -14.177], [6.017, 1.496, -12.992], [2.009, 5.503, -12.991], [3.474, 0.046, -12.979], [7.473, 4.053, -12.98], [0.556, 0.042, -12.978], [4.572, 4.049, -12.979], [6.025, 6.601, -12.968], [2.017, 2.595, -12.968], [4.043, 2.041, -11.301], [0.034, 6.045, -11.301], [3.984, 6.044, -11.29], [7.993, 2.042, -11.29], [6.034, 2.009, -9.02], [2.029, 6.015, -9.02], [6.017, 7.794, -8.549], [2.009, 3.786, -8.547], [6.016, 4.24, -8.55], [2.009, 0.232, -8.551], [4.011, 8.021, -7.106], [0.004, 4.014, -7.105], [8.022, 0.003, -7.105], [4.015, 4.01, -7.104], [4.0, 6.015, -5.662], [4.016, 2.007, -5.66], [0.009, 6.015, -5.66], [-0.007, 2.007, -5.662], [6.011, 2.004, -4.25], [6.011, 6.011, -4.25], [2.004, 2.004, -4.25], [2.004, 6.011, -4.25], [6.011, 4.007, -2.834], [6.011, 8.014, -2.834], [2.004, 4.007, -2.834], [2.004, 8.014, -2.834], [0.0, 8.014, -1.417], [0.0, 4.007, -1.417], [4.007, 8.014, -1.417], [4.007, 4.007, -1.417], [0.0, 2.004, 0.0], [0.0, 6.011, 0.0], [4.007, 2.004, 0.0], [4.007, 6.011, 0.0], [2.004, 6.011, 1.417], [2.004, 2.004, 1.417], [6.011, 6.011, 1.417], [6.011, 2.004, 1.417], [2.004, 8.014, 2.834], [2.004, 4.007, 2.834], [6.011, 8.014, 2.834], [6.011, 4.007, 2.834], [4.007, 4.007, 4.25], [4.007, 8.014, 4.25], [0.0, 4.007, 4.25], [0.0, 0.0, 4.25], [4.004, 6.022, 5.676], [4.004, 1.993, 5.675], [0.003, 6.004, 5.676], [0.003, 2.01, 5.679], [6.014, 5.874, 7.061], [6.01, 2.139, 7.061], [2.011, 2.013, 7.123], [2.005, 6.002, 7.122], [2.273, 4.009, 8.54], [1.695, 0.001, 8.531], [6.03, 0.0, 8.477], [5.828, 4.008, 8.61], [0.059, 3.986, 9.121], [3.837, -0.043, 9.354], [6.749, 8.024, 10.749], [0.181, 5.873, 11.268], [0.178, 2.166, 11.25], [4.109, 6.056, 11.273], [4.11, 1.973, 11.288], [6.14, 1.492, 12.948], [6.142, 6.529, 12.946], [0.705, 0.002, 12.959], [4.68, 4.008, 12.962], [3.562, 0.006, 12.991], [2.149, 5.496, 12.988], [2.146, 2.526, 12.985], [7.566, 4.013, 13.002], [0.13, 1.999, 14.151], [0.129, 6.015, 14.295], [4.148, 2.01, 14.292], [4.151, 6.012, 14.146], [7.493, 0.04, 15.234], [4.8, -0.034, 15.245], [3.482, 4.048, 15.249], [0.791, 3.972, 15.254], [2.171, 6.669, 15.257], [2.097, 1.352, 15.256], [6.18, 2.664, 15.268], [6.102, 5.354, 15.268], [4.138, 2.006, 16.261], [0.132, 6.017, 16.26], [4.134, 6.011, 16.585], [0.132, 2.002, 16.582], [0.77, -0.069, 17.608], [4.78, 3.94, 17.615], [2.063, 5.364, 17.607], [6.074, 1.354, 17.609], [3.496, 0.069, 17.604], [7.5, 4.078, 17.607], [2.204, 2.652, 17.607], [6.208, 6.662, 17.607], [4.136, 6.014, 18.572], [0.13, 2.005, 18.572], [4.134, 2.003, 18.977], [0.127, 6.011, 18.977], [0.775, 3.94, 19.948], [4.781, -0.066, 19.95], [2.063, 1.357, 19.948], [6.071, 5.368, 19.946], [3.487, 4.075, 19.949], [7.497, 0.068, 19.949], [2.199, 6.659, 19.948], [6.205, 2.648, 19.945], [4.138, 2.003, 20.973], [0.128, 6.011, 20.973], [4.134, 6.013, 21.29], [0.126, 2.005, 21.29]]}}], "notes_on_the_results": {"notes": ["in cell 1 the two interfaces together are rich in the semiconductor's anions, as the search could choose among a face's endings and add atoms; a real contact with fewer to draw on could have another barrier", "at hole barriers under 0.21 eV the Fermi level is inside r²SCAN's own valence band, whose holes may hold the barrier up", "the search could add or remove atoms at the chemical potentials given, as if from a reservoir, and the interface energy includes what that gained; had the two crystals been their only source, with pure elements left over, the same cells would give 2.08 J/m², or less if those elements reacted in turn", "the calculated gap is 0.2 to 0.4 eV narrower than the measured one"]}, "run_times": ["structure search with the learned potential PET-MAD, 4 runs (133 to 204 atoms): 678 to 1,375 s each on 16 vCPUs (AMD EPYC).", "r²SCAN relaxation in our DFT code (133 atoms): 172 s on 16 vCPUs (AMD EPYC).", "r²SCAN single point in our DFT code (133 atoms): 1,400 s on 16 vCPUs (Intel Xeon)."]}